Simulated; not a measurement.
{"series": "A free film of a compound in the phase antipolar orthorhombic (Pbca) with (100) faces, 6 layers of cations thick, at its crystal's own lattice, with 1 × (O replaced by 2 F) on each face of the cell", "what_changes": "the compound", "about": "These values are gathered from the members' own records, and the series may have further members that aren't given here. A pair of members is compared in the methods that have both. The methods disagree on it if two put it in opposite orders, each by more than any stated margin, and it's otherwise too close to tell if one is within that margin. Signs are counted likewise. A percentage is null where the mean size is within the margin. Agreement between methods doesn't show that they're right.", "quantities": [{"quantity": "the mean surface energy of its two faces, against free HF and H2O at 0 K, in J/m²", "methods_and_checks": ["Single points, in VASP unless another code is named, on r²SCAN+rVV10 structures that the learned potential PET-MAD searched, at 0 K with static nuclei. One-shot HSE06 is HSE06's energy and levels on r²SCAN+rVV10's orbitals, without self-consistency. It hasn't been checked against measurements. A search with twice the effort, from another seed, found a lower form, by over 0.02 J/m², in 3 of 34 films with an ending or moved ions that keep their phase. The largest gain was 0.09 J/m², or 8% of their mean surface energy. The records give the forms so found, but a film with no such start may have missed as much."], "members": [{"member": "HfO2", "note": "The bare film that its change counts from is only metastable, 0.37 J/m² over one that has left the phase, in r²SCAN+rVV10.", "r²SCAN+rVV10": 0.676, "r²SCAN": 0.457, "PBEsol": 0.471, "LDA": 0.548, "one-shot HSE06": 0.431, "HSE06": 0.424}, {"member": "ZrO2", "note": "The bare film that its change counts from is only metastable, 0.33 J/m² over one that has left the phase, in r²SCAN+rVV10.", "r²SCAN+rVV10": 0.525, "r²SCAN": 0.323, "PBEsol": 0.34, "LDA": 0.422, "one-shot HSE06": 0.308, "HSE06": 0.303}, {"member": "Hf0.5Zr0.5O2", "note": "The bare film that its change counts from is only metastable, 0.36 J/m² over one that has left the phase, in r²SCAN+rVV10.", "r²SCAN+rVV10": 0.583, "r²SCAN": 0.374, "PBEsol": 0.396, "LDA": 0.475, "one-shot HSE06": 0.361, "HSE06": 0.356}], "agreement": {"margin": 0.02, "all methods": {"on_each_member's_sign": {"agree": 3, "disagree": 0}, "on_each_pair's_order": {"agree": 3, "disagree": 0}}, "r²SCAN against r²SCAN+rVV10": {"on_each_member's_sign": {"agree": 3, "disagree": 0}, "on_each_pair's_order": {"agree": 3, "disagree": 0}, "mean_difference": -0.21, "mean_absolute_difference_as_percent_of_the_mean_size": 35.3, "mean_absolute_difference_in_changes_between_members_as_percent_of_their_mean_size": 11.3}, "PBEsol against r²SCAN+rVV10": {"on_each_member's_sign": {"agree": 3, "disagree": 0}, "on_each_pair's_order": {"agree": 3, "disagree": 0}, "mean_difference": -0.192, "mean_absolute_difference_as_percent_of_the_mean_size": 32.3, "mean_absolute_difference_in_changes_between_members_as_percent_of_their_mean_size": 13.2}, "LDA against r²SCAN+rVV10": {"on_each_member's_sign": {"agree": 3, "disagree": 0}, "on_each_pair's_order": {"agree": 3, "disagree": 0}, "mean_difference": -0.113, "mean_absolute_difference_as_percent_of_the_mean_size": 19.0, "mean_absolute_difference_in_changes_between_members_as_percent_of_their_mean_size": 16.6}, "one-shot HSE06 against r²SCAN+rVV10": {"on_each_member's_sign": {"agree": 3, "disagree": 0}, "on_each_pair's_order": {"agree": 3, "disagree": 0}, "mean_difference": -0.228, "mean_absolute_difference_as_percent_of_the_mean_size": 38.3, "mean_absolute_difference_in_changes_between_members_as_percent_of_their_mean_size": 18.5}, "HSE06 against r²SCAN+rVV10": {"on_each_member's_sign": {"agree": 3, "disagree": 0}, "on_each_pair's_order": {"agree": 3, "disagree": 0}, "mean_difference": -0.234, "mean_absolute_difference_as_percent_of_the_mean_size": 39.3, "mean_absolute_difference_in_changes_between_members_as_percent_of_their_mean_size": 19.9}}}, {"quantity": "the film's energy over the compound's usual crystal, against free HF and H2O at 0 K, in meV per cation", "methods_and_checks": ["Single points, in VASP unless another code is named, on r²SCAN+rVV10 structures that the learned potential PET-MAD searched, at 0 K with static nuclei. One-shot HSE06 is HSE06's energy and levels on r²SCAN+rVV10's orbitals, without self-consistency. It hasn't been checked against measurements. A search with twice the effort, from another seed, found a lower form, by over 0.02 J/m², in 3 of 34 films with an ending or moved ions that keep their phase. The largest gain was 0.09 J/m², or 8% of their mean surface energy. The records give the forms so found, but a film with no such start may have missed as much."], "members": [{"member": "HfO2", "note": "The bare film that its change counts from is only metastable, 0.37 J/m² over one that has left the phase, in r²SCAN+rVV10.", "r²SCAN+rVV10": 208.9, "r²SCAN": 169.0, "PBEsol": 171.0, "LDA": 178.9, "one-shot HSE06": 174.7, "HSE06": 173.8}, {"member": "ZrO2", "note": "The bare film that its change counts from is only metastable, 0.33 J/m² over one that has left the phase, in r²SCAN+rVV10.", "r²SCAN+rVV10": 167.2, "r²SCAN": 129.7, "PBEsol": 135.8, "LDA": 143.8, "one-shot HSE06": 140.1, "HSE06": 139.4}, {"member": "Hf0.5Zr0.5O2", "note": "The bare film that its change counts from is only metastable, 0.36 J/m² over one that has left the phase, in r²SCAN+rVV10.", "r²SCAN+rVV10": 182.5, "r²SCAN": 144.1, "PBEsol": 150.0, "LDA": 158.0, "one-shot HSE06": 154.5, "HSE06": 153.7}], "agreement": {"margin": 3.0, "all methods": {"on_each_member's_sign": {"agree": 3, "disagree": 0}, "on_each_pair's_order": {"agree": 3, "disagree": 0}}, "r²SCAN against r²SCAN+rVV10": {"on_each_member's_sign": {"agree": 3, "disagree": 0}, "on_each_pair's_order": {"agree": 3, "disagree": 0}, "mean_difference": -38.6, "mean_absolute_difference_as_percent_of_the_mean_size": 20.7, "mean_absolute_difference_in_changes_between_members_as_percent_of_their_mean_size": 5.8}, "PBEsol against r²SCAN+rVV10": {"on_each_member's_sign": {"agree": 3, "disagree": 0}, "on_each_pair's_order": {"agree": 3, "disagree": 0}, "mean_difference": -33.9, "mean_absolute_difference_as_percent_of_the_mean_size": 18.2, "mean_absolute_difference_in_changes_between_members_as_percent_of_their_mean_size": 15.6}, "LDA against r²SCAN+rVV10": {"on_each_member's_sign": {"agree": 3, "disagree": 0}, "on_each_pair's_order": {"agree": 3, "disagree": 0}, "mean_difference": -26.0, "mean_absolute_difference_as_percent_of_the_mean_size": 13.9, "mean_absolute_difference_in_changes_between_members_as_percent_of_their_mean_size": 15.8}, "one-shot HSE06 against r²SCAN+rVV10": {"on_each_member's_sign": {"agree": 3, "disagree": 0}, "on_each_pair's_order": {"agree": 3, "disagree": 0}, "mean_difference": -29.8, "mean_absolute_difference_as_percent_of_the_mean_size": 16.0, "mean_absolute_difference_in_changes_between_members_as_percent_of_their_mean_size": 17.0}, "HSE06 against r²SCAN+rVV10": {"on_each_member's_sign": {"agree": 3, "disagree": 0}, "on_each_pair's_order": {"agree": 3, "disagree": 0}, "mean_difference": -30.6, "mean_absolute_difference_as_percent_of_the_mean_size": 16.4, "mean_absolute_difference_in_changes_between_members_as_percent_of_their_mean_size": 17.5}}}, {"quantity": "the film's gap, in eV", "methods_and_checks": ["Single points, in VASP unless another code is named, on r²SCAN+rVV10 structures that the learned potential PET-MAD searched, at 0 K with static nuclei. One-shot HSE06 is HSE06's energy and levels on r²SCAN+rVV10's orbitals, without self-consistency. The crystals' ionisation energies in HSE06, one-shot or self-consistent, against 9 from photoemission on oxides and GaN: 7% off on average (our mark is 10%), and 3 are too large in size; the changes between them are 71% off (mark 50%), and 24 of 27 go the right way. This missed our marks. A search with twice the effort, from another seed, found a lower form, by over 0.02 J/m², in 3 of 34 films with an ending or moved ions that keep their phase. The largest gain was 0.09 J/m², or 8% of their mean surface energy. The records give the forms so found, but a film with no such start may have missed as much. One-shot gaps are wider than self-consistent ones by 10% in TiO2, 32% in CeO2, and within 5% of them in our other compounds that had both."], "members": [{"member": "HfO2", "note": "The bare film that its change counts from is only metastable, 0.37 J/m² over one that has left the phase, in r²SCAN+rVV10.", "r²SCAN+rVV10": 4.84, "one-shot HSE06": 6.12, "HSE06": 5.99}, {"member": "ZrO2", "note": "The bare film that its change counts from is only metastable, 0.33 J/m² over one that has left the phase, in r²SCAN+rVV10.", "r²SCAN+rVV10": 4.4, "one-shot HSE06": 5.63, "HSE06": 5.52}, {"member": "Hf0.5Zr0.5O2", "note": "The bare film that its change counts from is only metastable, 0.36 J/m² over one that has left the phase, in r²SCAN+rVV10.", "r²SCAN+rVV10": 4.62, "one-shot HSE06": 5.86, "HSE06": 5.75}], "agreement": {"margin": 0.05, "all methods": {"on_each_member's_sign": {"agree": 3, "disagree": 0}, "on_each_pair's_order": {"agree": 3, "disagree": 0}}, "one-shot HSE06 against r²SCAN+rVV10": {"on_each_member's_sign": {"agree": 3, "disagree": 0}, "on_each_pair's_order": {"agree": 3, "disagree": 0}, "mean_difference": 1.25, "mean_absolute_difference_as_percent_of_the_mean_size": 27.1, "mean_absolute_difference_in_changes_between_members_as_percent_of_their_mean_size": 11.4}, "HSE06 against r²SCAN+rVV10": {"on_each_member's_sign": {"agree": 3, "disagree": 0}, "on_each_pair's_order": {"agree": 3, "disagree": 0}, "mean_difference": 1.13, "mean_absolute_difference_as_percent_of_the_mean_size": 24.5, "mean_absolute_difference_in_changes_between_members_as_percent_of_their_mean_size": 6.8}}}, {"quantity": "the crystal's ionisation energy through the film's faces, as their mean, in eV", "methods_and_checks": ["Single points, in VASP unless another code is named, on r²SCAN+rVV10 structures that the learned potential PET-MAD searched, at 0 K with static nuclei. One-shot HSE06 is HSE06's energy and levels on r²SCAN+rVV10's orbitals, without self-consistency. The crystals' ionisation energies in HSE06, one-shot or self-consistent, against 9 from photoemission on oxides and GaN: 7% off on average (our mark is 10%), and 3 are too large in size; the changes between them are 71% off (mark 50%), and 24 of 27 go the right way. This missed our marks. A search with twice the effort, from another seed, found a lower form, by over 0.02 J/m², in 3 of 34 films with an ending or moved ions that keep their phase. The largest gain was 0.09 J/m², or 8% of their mean surface energy. The records give the forms so found, but a film with no such start may have missed as much. One-shot gaps are wider than self-consistent ones by 10% in TiO2, 32% in CeO2, and within 5% of them in our other compounds that had both."], "members": [{"member": "HfO2", "note": "The bare film that its change counts from is only metastable, 0.37 J/m² over one that has left the phase, in r²SCAN+rVV10.", "r²SCAN+rVV10": 9.21, "one-shot HSE06": 9.97, "HSE06": 10.06}, {"member": "ZrO2", "note": "The bare film that its change counts from is only metastable, 0.33 J/m² over one that has left the phase, in r²SCAN+rVV10.", "r²SCAN+rVV10": 9.0, "one-shot HSE06": 9.75, "HSE06": 9.85}, {"member": "Hf0.5Zr0.5O2", "note": "The bare film that its change counts from is only metastable, 0.36 J/m² over one that has left the phase, in r²SCAN+rVV10.", "r²SCAN+rVV10": 9.02, "one-shot HSE06": 9.78, "HSE06": 9.86}], "agreement": {"margin": 0.05, "all methods": {"on_each_member's_sign": {"agree": 3, "disagree": 0}, "on_each_pair's_order": {"agree": 2, "disagree": 0, "too_close_to_tell": 1}}, "one-shot HSE06 against r²SCAN+rVV10": {"on_each_member's_sign": {"agree": 3, "disagree": 0}, "on_each_pair's_order": {"agree": 2, "disagree": 0, "too_close_to_tell": 1}, "mean_difference": 0.757, "mean_absolute_difference_as_percent_of_the_mean_size": 8.3, "mean_absolute_difference_in_changes_between_members_as_percent_of_their_mean_size": 4.8}, "HSE06 against r²SCAN+rVV10": {"on_each_member's_sign": {"agree": 3, "disagree": 0}, "on_each_pair's_order": {"agree": 2, "disagree": 0, "too_close_to_tell": 1}, "mean_difference": 0.847, "mean_absolute_difference_as_percent_of_the_mean_size": 9.3, "mean_absolute_difference_in_changes_between_members_as_percent_of_their_mean_size": 4.8}}}, {"quantity": "the energy of the change from the bare film, against free HF and H2O at 0 K, in eV for each (O replaced by 2 F)", "methods_and_checks": ["Single points, in VASP unless another code is named, on r²SCAN+rVV10 structures that the learned potential PET-MAD searched, at 0 K with static nuclei. One-shot HSE06 is HSE06's energy and levels on r²SCAN+rVV10's orbitals, without self-consistency. It hasn't been checked against measurements. A search with twice the effort, from another seed, found a lower form, by over 0.02 J/m², in 3 of 34 films with an ending or moved ions that keep their phase. The largest gain was 0.09 J/m², or 8% of their mean surface energy. The records give the forms so found, but a film with no such start may have missed as much."], "members": [{"member": "HfO2", "note": "The bare film that its change counts from is only metastable, 0.37 J/m² over one that has left the phase, in r²SCAN+rVV10.", "r²SCAN+rVV10": -2.781, "r²SCAN": -2.717, "PBEsol": -2.425, "LDA": -2.658, "one-shot HSE06": -2.506, "HSE06": -2.506}, {"member": "ZrO2", "note": "The bare film that its change counts from is only metastable, 0.33 J/m² over one that has left the phase, in r²SCAN+rVV10.", "r²SCAN+rVV10": -2.661, "r²SCAN": -2.597, "PBEsol": -2.314, "LDA": -2.552, "one-shot HSE06": -2.418, "HSE06": -2.42}, {"member": "Hf0.5Zr0.5O2", "note": "The bare film that its change counts from is only metastable, 0.36 J/m² over one that has left the phase, in r²SCAN+rVV10.", "r²SCAN+rVV10": -2.733, "r²SCAN": -2.667, "PBEsol": -2.374, "LDA": -2.609, "one-shot HSE06": -2.461, "HSE06": -2.461}], "agreement": {"margin": 0.03, "all methods": {"on_each_member's_sign": {"agree": 3, "disagree": 0}, "on_each_pair's_order": {"agree": 3, "disagree": 0}}, "r²SCAN against r²SCAN+rVV10": {"on_each_member's_sign": {"agree": 3, "disagree": 0}, "on_each_pair's_order": {"agree": 3, "disagree": 0}, "mean_difference": 0.0647, "mean_absolute_difference_as_percent_of_the_mean_size": 2.4, "mean_absolute_difference_in_changes_between_members_as_percent_of_their_mean_size": 1.7}, "PBEsol against r²SCAN+rVV10": {"on_each_member's_sign": {"agree": 3, "disagree": 0}, "on_each_pair's_order": {"agree": 3, "disagree": 0}, "mean_difference": 0.354, "mean_absolute_difference_as_percent_of_the_mean_size": 13.0, "mean_absolute_difference_in_changes_between_members_as_percent_of_their_mean_size": 10.0}, "LDA against r²SCAN+rVV10": {"on_each_member's_sign": {"agree": 3, "disagree": 0}, "on_each_pair's_order": {"agree": 3, "disagree": 0}, "mean_difference": 0.119, "mean_absolute_difference_as_percent_of_the_mean_size": 4.4, "mean_absolute_difference_in_changes_between_members_as_percent_of_their_mean_size": 12.5}, "one-shot HSE06 against r²SCAN+rVV10": {"on_each_member's_sign": {"agree": 3, "disagree": 0}, "on_each_pair's_order": {"agree": 3, "disagree": 0}, "mean_difference": 0.263, "mean_absolute_difference_as_percent_of_the_mean_size": 9.7, "mean_absolute_difference_in_changes_between_members_as_percent_of_their_mean_size": 26.7}, "HSE06 against r²SCAN+rVV10": {"on_each_member's_sign": {"agree": 3, "disagree": 0}, "on_each_pair's_order": {"agree": 3, "disagree": 0}, "mean_difference": 0.263, "mean_absolute_difference_as_percent_of_the_mean_size": 9.6, "mean_absolute_difference_in_changes_between_members_as_percent_of_their_mean_size": 28.3}}}, {"quantity": "the mean surface stress, in N/m", "methods_and_checks": ["Single points, in VASP unless another code is named, on r²SCAN+rVV10 structures that the learned potential PET-MAD searched, at 0 K with static nuclei. One-shot HSE06 is HSE06's energy and levels on r²SCAN+rVV10's orbitals, without self-consistency. It hasn't been checked against measurements. A search with twice the effort, from another seed, found a lower form, by over 0.02 J/m², in 3 of 34 films with an ending or moved ions that keep their phase. The largest gain was 0.09 J/m², or 8% of their mean surface energy. The records give the forms so found, but a film with no such start may have missed as much."], "members": [{"member": "HfO2", "note": "The bare film that its change counts from is only metastable, 0.37 J/m² over one that has left the phase, in r²SCAN+rVV10.", "r²SCAN+rVV10": -0.43}, {"member": "ZrO2", "note": "The bare film that its change counts from is only metastable, 0.33 J/m² over one that has left the phase, in r²SCAN+rVV10.", "r²SCAN+rVV10": -0.4}, {"member": "Hf0.5Zr0.5O2", "note": "The bare film that its change counts from is only metastable, 0.36 J/m² over one that has left the phase, in r²SCAN+rVV10.", "r²SCAN+rVV10": -0.27}]}]}